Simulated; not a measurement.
{"step": "C2H2* → CHC* + H*", "face": "hexagonal MoSi₂(10-11)", "about": "Part of a network of reactions for the thermal atomic layer deposition of MoSi2 on itself. The slab was cut from the crystal at rev-vdW-DF2's lattice (a = 4.612, c = 6.600 Å), and is 6.8 Å thick, with its lowest 45% of atoms held and Si outermost. In rev-vdW-DF2 it had the lowest surface energy, by only 0.7%, of 24 endings of 6 low-index faces that aren't polar, each in its smallest cell, at chemical potentials midway between those of the film's equilibria with its two neighbouring solids. In rev-vdW-DF2's tests of this slab with Cl, CO and an adatom, a finer k-mesh than the energies' moved an energy of adsorption by up to 0.02 eV (1.5%), a wider cell (where the site was the same) by 0.02 eV (1.3%), and more held layers by 0.03 eV (2.0%), where the percentages are of those energies' mean size. The solid MoSi2 of a cycle's reactions is the usual form, against which this one's static energy is +0.028 eV an atom in rev-vdW-DF2. The film is taken to be this form of the crystal, though it may grow in another, or be amorphous.", "method": "Plane-wave PAW DFT in our DFT code. rev-vdW-DF2 made the structures and vibrations, from starts that learned potentials proposed, and r²SCAN+rVV10, optB88-vdW and RPBE are single points on those structures. optB88-vdW is close kin to rev-vdW-DF2, so their agreement shows little, and RPBE has no dispersion, so it binds large fragments too weakly. A star marks what is adsorbed. Each fragment is alone in its cell on a clean face, where a film that grows is crowded and rough. Energies are electronic, with no zero-point energy unless they say so. The slab is Mo18Si42, with its lowest 27 atoms held, in a cell of 1.07 nm² by 22.5 Å, with a dipole correction. Its k-mesh is 2×2 shifted for structures and 3×3 for energies, which are extrapolated from a Gaussian smearing of 0.2 eV. Each energy had a search for lower electronic states. rev-vdW-DF2's also tested for a magnet, and the other methods have spin only where it found one. Wavenumbers are with the slab held still, so by the reduced mass the stretch of a bond to one of its atoms is too low, by up to about half where that atom is much the lighter. Reactants and products are each at their lowest found, and apart, from runs that aren't among those timed here. Free molecules and solids were relaxed in rev-vdW-DF2 too, in cells and meshes of their own, and each method has one cutoff for them and the slab. Atoms count as bonded within 1.22 times the sum of their covalent radii plus 0.1 Å, and hollows of different stacking aren't told apart.", "search": "The learned potential PET-MAD began 18 scans and 40 guesses with the bonds half made, and refined the lowest, which it also tried at 24 other places. Another learned potential climbed from 32 copies of the lowest tops. DFT tried 1 of the lowest paths, and a lower one may exist. Moves between sites and conformers are taken to be faster than the step. One calculator jumped between all these structures, which is the likely cause of any warning on its trajectory's energy.", "known_errors": ["Against 15 barriers of small molecules on Ru, Rh, Ir and NiAl, derived from measurements (three are those of functionals that match molecular beams, one of them RPBE), the mean absolute error was 0.41 eV (46% of the mean size) in rev-vdW-DF2, 0.50 (55%) in r²SCAN+rVV10, 0.35 (39%) in optB88-vdW and 0.16 (18%) in RPBE. On average rev-vdW-DF2 put the 7 from the gas 0.56 eV (77%) too low, the 5 splittings on the surface 0.29 eV (31%) too low and the 3 recombinations 0.28 eV (22%) too high. In rev-vdW-DF2, 29 differences between them of over 0.2 eV (0.87 on average) were 58% off, and 86% had the right sign. So rev-vdW-DF2 missed our pass mark (0.2 eV and 25%, with differences under 50% off and 85% right in sign). RPBE met it. Trends between faces are barely tested. No measured case had a halogen, a precursor or a large ligand, or was on Mo or a silicide.", "A random 162 steps were searched again on PET-MAD alone, about three times as hard and from another seed. In rev-vdW-DF2 its top was over 0.1 eV lower (about 14% of a typical barrier) in 24, and that much higher in 11. Only 10 of the lower ones were converged saddles that lead to the products, and those were at most 0.5 eV lower.", "As a test of the program alone, VASP made r²SCAN+rVV10 single points on the same structures for 1099 steps of smaller fragments without spin. Its barriers differed from our DFT code's by a mean 0.004 eV (0.6% of their mean size), and by at most 0.03."], "outcome": "The top is a saddle that was converged on DFT's forces, with a negative curvature along its mode. DFT relaxations from its two sides gave the structures before and after it. Those could stop at 0.05 eV/Å, so either may be a shelf and no true minimum.", "top_above_the_reactants_eV": {"rev-vdW-DF2": 1.43, "r²SCAN+rVV10": 1.45, "optB88-vdW": 1.5, "RPBE": 1.62, "range": "0.19 eV, 13% of their mean size (0.07 eV without RPBE)"}, "top_above_the_free_molecule_eV": {"rev-vdW-DF2": -1.31, "r²SCAN+rVV10": -1.54, "optB88-vdW": -1.17, "RPBE": -0.45, "range": "1.09 eV, 98% of their mean size (0.37 eV without RPBE)", "signs": "agree"}, "reaction_energy_eV": {"rev-vdW-DF2": 0.09, "r²SCAN+rVV10": 0.05, "optB88-vdW": 0.1, "RPBE": 0.32, "range": "0.27 eV, 193% of their mean size (0.05 eV without RPBE)", "signs": "agree"}, "rates": {"about": "By transition-state theory, at kT/h over the highest in free energy of the top and the two sides, with no tunnelling, diffusion or count of equivalent paths. Where two fragments meet, a constant is per site, and is to be multiplied by both coverages. The adsorbate's atoms vibrate harmonically on a rigid slab, with imaginary modes and those under 50 cm⁻¹ raised to that, which understates the entropy of what is loosely bound.", "°C": [200, 300, 400], "forward": {"rev-vdW-DF2_zero_point_change_to_the_top_eV": -0.16, "rev-vdW-DF2_prefactor_over_the_top_at_300_°C_per_s": "1.0e+13", "log10_rate_constant_per_s": {"rev-vdW-DF2": [-0.7, 1.8, 3.5], "r²SCAN+rVV10": [-0.9, 1.6, 3.4], "optB88-vdW": [-1.4, 1.2, 3.0], "RPBE": [-2.6, 0.2, 2.1], "range": [1.9, 1.6, 1.4], "range_without_RPBE": [0.7, 0.6, 0.5]}}, "backward": {"rev-vdW-DF2_zero_point_change_to_the_top_eV": -0.04, "rev-vdW-DF2_prefactor_over_the_top_at_300_°C_per_s": "1.3e+13", "log10_rate_constant_per_s": {"rev-vdW-DF2": [-0.8, 1.7, 3.5], "r²SCAN+rVV10": [-1.4, 1.2, 3.0], "optB88-vdW": [-1.4, 1.2, 3.0], "RPBE": [-0.4, 2.0, 3.7], "range": [1.0, 0.8, 0.7], "range_without_RPBE": [0.6, 0.5, 0.5]}}, "from_the_gas": {"about": "Of an ideal gas that is trapped at every collision, and then either leaves or takes this step, on 15 sites a nm².", "collisions_per_site_and_s_at_10_Pa": [16000.0, 14000.0, 13000.0], "log10_chance_per_collision": {"rev-vdW-DF2": [0.0, 0.0, 0.0], "r²SCAN+rVV10": [0.0, 0.0, 0.0], "optB88-vdW": [0.0, 0.0, 0.0], "RPBE": [0.0, -0.2, -0.5], "range": [0.0, 0.2, 0.5], "range_without_RPBE": [0.0, 0.0, 0.0]}}}, "in_rev-vdW-DF2": {"apart": {"C2H2*": "C to 1 Mo and 1 Si (×2)", "CHC*": "C to 1 Mo and 2 Si; C to 1 Mo and 1 Si", "H*": "H to 1 Mo and 1 Si"}, "along_the_path": {"before": {"eV_against_the_top_on_the_structures_mesh": -1.18, "parting_C3–H4_Å": 1.1, "bonded": "C to 1 Mo and 1 Si; C to 2 Si"}, "top": {"eV_against_the_top_on_the_structures_mesh": 0.0, "parting_C3–H4_Å": 1.71, "bonded": "C to 1 Mo and 1 Si; C to 1 Mo and 2 Si; H to 1 Si"}, "after": {"eV_against_the_top_on_the_structures_mesh": -1.08, "parting_C3–H4_Å": 2.87, "bonded": "C to 1 Mo and 1 Si; C to 1 Mo and 2 Si; H to 1 Si"}}, "at_the_top": {"bonds_to_the_slab_Å": {"C1–Si(s)": [1.84], "C1–Mo(s)": [2.34], "C3–Si(s)": [1.83, 2.12], "C3–Mo(s)": [2.22], "H4–Si(s)": [1.56]}, "own_bonds_Å": {"C1–H2": 1.1, "C1–C3": 1.41}, "bader_charge_e": -2.34, "bader_charges_e": {"C1": -0.85, "H2": 0.06, "C3": -1.19, "H4": -0.37}, "work_function_eV": {"clean": 5.07, "with_it": 4.82}, "d_band_centre_of_the_bonded_atoms_when_clean_eV": -0.28, "largest_move_of_a_slab_atom_Å": 0.45, "wavenumbers_cm-1": "995i 316 394 463 497 579 664 761 1122 1277 1837 3007", "structure_Å": "C1 0.00 0.00 0.47; H2 -0.05 0.76 1.26; C3 1.22 -0.63 0.16; H4 2.45 -0.13 1.23; Mo(s) 0.85 0.64 -1.62; Si(s) -1.44 -0.65 -0.48; Si(s) 1.82 -1.84 -1.09; Si(s) 2.91 0.63 -0.05"}}, "notes": ["No barrier was sought between the gas and its adsorbed state."], "run_times": ["a search for a fragment's poses with the learned potential PET-MAD (64 atoms): 117 s on 16 vCPUs (Intel Xeon).", "a search for a step's saddles with the learned potential PET-MAD (64 atoms): 458 s on 16 vCPUs (Intel Xeon).", "rev-vdW-DF2 search for a saddle and its ends in our DFT code, with the learned potential PET-MAD choosing the steps (64 atoms): 276 s on 16 vCPUs (AMD EPYC).", "rev-vdW-DF2 relaxation of a slab in our DFT code (60 atoms): 35 s on 16 vCPUs (Intel Xeon).", "rev-vdW-DF2 single point on a slab in our DFT code, with a search for lower electronic states, 3 runs (60 to 64 atoms): 17 to 329 s each on 16 vCPUs (AMD EPYC, Intel Xeon).", "r²SCAN+rVV10 single point on a slab in our DFT code, with a search for lower electronic states, 2 runs (60 to 64 atoms): 61 to 86 s each on 16 vCPUs (AMD EPYC).", "optB88-vdW single point on a slab in our DFT code, with a search for lower electronic states, 2 runs (60 to 64 atoms): 67 to 101 s each on 16 vCPUs (Intel Xeon).", "RPBE single point on a slab in our DFT code, with a search for lower electronic states, 2 runs (60 to 64 atoms): 18 to 34 s each on 16 vCPUs (AMD EPYC, Intel Xeon).", "searches for saddles and their ends with a learned potential, and not DFT (64 atoms): 21 s on one shared H100.", "rev-vdW-DF2 force constants of an adsorbate by finite differences in our DFT code (64 atoms): 318 s on 16 vCPUs (AMD EPYC)."]}